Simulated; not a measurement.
{"formula": "HgSnBrCl", "space_group": "Pm", "property": "effective masses", "method": {"name": "r²SCAN+rVV10 without spin–orbit coupling or phonons, as the bare bands' conductivity masses, averaged over each edge's carriers at 300 K", "program": "The DFT code and BoltzTraP2 26.3.1", "known_error": "In our tests against HSE06 with spin–orbit coupling, r²SCAN's mean masses were 8% off for the electrons of 12 semiconductors and 13% off for the holes of nine, which were mostly too light."}, "notes": ["A carrier's mass is the harmonic mean over directions.", "The distance to the next band is the least at one k-point, among the states within 0.1 eV of the edge.", "Spin–orbit coupling on its heavy atoms can change the masses markedly.", "Coordinates of k are in the reciprocal axes of the conventional cell.", "The remaining notes are on the crystal's structure and ground state.", "The gap of a halide in r²SCAN+rVV10 is typically 25 to 35% too narrow, by our tests.", "With spin–orbit coupling a gap in r²SCAN+rVV10 is usually too narrow, so it needn't be nearer the real one than the gap without."], "structure": {"cell": {"a": 5.325, "b": 4.152, "c": 6.079, "beta": 114.01}, "sites": [["Hg", "1a", 0, 0, 0], ["Sn", "1b", 0.419, 0.5, 0.2686], ["Br", "1b", 0.5056, 0.5, 0.8581], ["Cl", "1a", 0.7879, 0, 0.4387]], "relaxed_in": "r²SCAN+rVV10", "starting_structure": "a calculated one from the Alexandria database"}, "values": {"electron_mass_mₑ": 0.47, "electron_masses_by_direction_mₑ": {"along b": 0.37, "at 19° from a": 0.48, "at 19° from the normal to the ab plane": 0.6}, "electron_density_of_states_mass_mₑ": 0.72, "effective_density_of_conduction_states_at_300_K_per_cm3": 1.5e+19, "conduction_bottom_at": "near k = (0, 0.3, 0.5)", "distance_to_the_next_conduction_band_eV": 1.14, "hole_mass_mₑ": 0.84, "hole_masses_by_direction_mₑ": {"at 16° from c": 0.43, "along b": 1.3, "at 16° from the normal to the bc plane": 2.0}, "hole_density_of_states_mass_mₑ": 1.6, "effective_density_of_valence_states_at_300_K_per_cm3": 5e+19, "valence_top_at": "near k = (0.4, 0, −0.54)", "distance_to_the_next_valence_band_eV": 1.82}, "ground_state": {"method": "r²SCAN+rVV10", "program": "dft", "energy_above_hull_meV_per_atom": 118, "magnetic_order": "none"}, "run_times": {"this_property": ["r²SCAN+rVV10 single point with band energies, 4 runs (4 atoms, 72 k-points): from 8 s (bands at 1 k-point) to 22 s (bands at 252 k-points) on 4 vCPUs (Intel Xeon), summing to 70 s.", "r²SCAN+rVV10 single point with band energies, 2 runs (4 atoms, 72 k-points, bands at 320 k-points): 9 to 20 s each on 16 vCPUs (Intel Xeon).", "BoltzTraP2, band interpolation and Boltzmann transport (4 atoms, 2 bands, 625 irreducible k-points): 10 s on 4 vCPUs (AMD EPYC).", "Together these used 13 vCPU-minutes."]}}